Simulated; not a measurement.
{"film": "amorphous Ga–Zn oxide (Ga:Zn = 5:1)", "defect": "one added H", "method": "Plane-wave PAW DFT in VASP 6.6.1, with the potentials In_d, Ga_d_GW, Zn, O and H, at 450 eV, in a periodic amorphous cell of about 72 metal atoms, made self-consistent at the one k-point (¼, ¼, ¼). Each run begins with a rough one in PBEsol, which in a charged cell gives a BRMIX warning, as it starts from neutral atoms. Every run is a single point at a structure that r²SCAN relaxed in our DFT code, in a cell that a learned potential had quenched. A defect's structure is a minimum from a search about one site. It needn't be the lowest there, nor its charge the stable one. The cell has one defect for about 100 O, and a uniform background cancels any charge. Its O are matched to the perfect film's by the least movement, which also names any vacant site, and a distance from the defect is from the nearest of that site and its H. r²SCAN and LAK are meta-GGAs, and HSE06 is a screened hybrid. A shift is a core electron's binding energy, as XPS sees it, less its element's mean in the perfect cell. An initial-state shift has no hole, and is that of the depth of r²SCAN's 1s level, for the metals too. A shift with the hole comes from the cost in total energy of taking an electron from one atom's O 1s, In 3d, Ga 2p or Zn 2p shell and out of the cell, while the valence electrons relax, without spin, and the atoms and the other core electrons are held. That cost less the 1s level's depth is set against its mean over eight O, or two atoms of that metal, drawn at random from the perfect cell, and the difference is added to the initial-state shift. A defect's cell is aligned with the perfect one on the levels of the half of the atoms that lie furthest from the defect. The atoms described are any hydroxyl's O, the nearest metal to any H on metal and, where electrons are trapped, the nearby metal or pair of metals whose spheres gain most s electrons in r²SCAN. Beside an H, those must also match the metals that hold the electrons in our DFT code. If that leaves no O or no metal, the most changed one is added, which is that within 4 Å whose 1s level the defect moves most, up or down. In, Ga and Zn count as bonded to O within 2.65, 2.35 and 2.5 Å, and to H within 2.45, 2.2 and 2.25, and H to O within 1.3.", "film's_making": "The film is modelled by 8 cubic, periodic and stoichiometric cells of 174 atoms, with no surface and no hydrogen of their own. A learned potential cooled each from a melt, at 10 K/ps from 1,900 to 700 K, at no pressure. r²SCAN relaxed the cells to zero pressure, though a cube keeps a shear stress of about 1 GPa, and aged them: it put a vacancy (neutral, and +2) or a proton at each O, or a hydride beside each metal atom, relaxed, undid that and relaxed again, and kept any form that was over 0.04 eV lower with no O–O or metal–metal bond. A wider search can still find lower ones. A sputtered or ALD film isn't made so, and its structure may differ.", "known_errors": "An initial-state shift can have the wrong sign beside a defect: in our first 450 or so defects, r²SCAN's hole added 0.4 to 1.0 eV at a hydroxyl, and took 0.3 to 1.0 eV from a metal with trapped electrons, 0.2 ± 0.1 from a hydride's metal and 0.1 ± 0.2 from an O beside a vacancy. Beside a charged defect that was alone, with no free carriers, the shifts would be roughly 0.2 eV higher for each positive charge and lower for each negative one, which can be 100% of them, and that isn't added. The few drawn atoms leave the zero of the shifts with a hole unsure by about 0.04 eV, or 8% of a shift of 0.5 eV. In five defects' cells, a cutoff of 600 eV or four k-points moved r²SCAN's shifts by at most 0.01 eV, or 2% of their mean size. Between gases, such shifts were within about 5% of those of PySCF with all electrons, though each metal had only two or three gases. No larger cell was tried, and no second code has repeated a film.", "lab_check": "Against hydroxyls' measured O 1s shifts in eight crystalline hydroxides and oxyhydroxides, r²SCAN's were 14% (0.16 eV) off on average, mostly too small, which passes our bar of 25%. LAK's and HSE06's were 12% off. In amorphous InGaZnO₄, ZnGa₂O₄ and ZnAl₂O₄, seven separations of O 1s from a metal's line, less the same in that metal's own oxide, were 92% (0.23 eV) off in r²SCAN, which misses that bar, though the sources themselves scatter by 0.1 to 0.3 eV. The shifts of metal–metal bonds in GaSe and InSe had the right sign and were 33% too small, but are too few for a test. No shift at a vacancy or a hydride was checked.", "series": "XPS shifts: added H atoms in amorphous Ga–Zn oxide (Ga:Zn = 5:1)", "cell": {"name": "cell 4, site 147, from a search of the whole cell", "atoms_with_no_defect": "Ga60 Zn12 O102", "side_Å": 12.78, "film's_density_g/cm³": 5.2}, "charge": "−1", "hydrogen_is": "a hydroxyl", "atoms_within_4_Å_of_the_defect_or_described_below,_by_their_numbers_in_this_cell,_xyz_in_Å": "H 174: 0.00 0.00 0.00; O 149: -0.79 0.45 0.31; O 162: 0.69 -1.60 1.71; Zn 66: -0.80 0.13 2.32; Ga 26: -1.00 2.21 -0.44; O 147: 1.01 2.13 -0.80; Ga 7: 2.02 -0.28 1.48; Ga 9: 2.36 0.74 -0.79; Ga 0: -1.81 -1.55 -1.51; O 94: -0.52 -2.71 -0.78; O 74: 1.00 0.87 2.60; O 146: -2.43 0.21 -1.82; O 92: -0.38 -1.42 -2.93; Ga 43: 0.15 -3.20 0.92; O 156: 2.32 -0.07 -2.47; O 73: -3.09 -1.48 -0.06; O 158: -2.84 2.04 0.08; Ga 39: 0.81 -0.12 -3.52; Ga 17: -3.65 0.35 -0.28; O 110: -2.41 -1.03 2.59; O 141: -0.22 1.34 -3.42; Ga 52: 1.36 3.43 0.53; O 121: -0.45 3.65 0.68; Ga 35: 0.56 -2.96 -2.34; O 172: 2.29 -2.59 -1.78; O 140: -1.92 1.73 2.92", "about_this_form": ["Unlike most, this form came from a search of the whole cell, and its H lies within 3.5 Å of the site.", "Its H is bonded as at charge +1, and metals nearby trap the two further electrons. Except in Ga-rich films with no In, such forms nearly always lie over their site's form at +1 in HSE06, even with the Fermi level at the conduction edge.", "The film doesn't go back once this defect is undone, so its changes include a lasting rearrangement."], "atoms": [{"line": "O 1s of atom 149", "is": "a hydroxyl's O", "neighbours_(and_how_many_O_each_metal_has)": "Ga at 1.92 Å (5 O), Zn at 2.04 Å (5 O); H at 0.963 Å", "from_the_defect_Å": 0.96, "in_the_perfect_film": "Ga at 1.78 Å (4 O), Ga at 1.83 Å (4 O), Zn at 2.01 Å (5 O)", "moved_from_there_Å": 3.51, "initial-state_shift_in_r²SCAN_eV": 0.26, "of_which_the_change_from_the_perfect_film_eV": 0.46, "shift_with_the_hole_eV": {"r²SCAN": 0.82, "LAK": 0.96, "HSE06": 0.81}}, {"line": "Ga 2p of atom 9", "is": "a metal with a share of the trapped electrons", "neighbours": "O at 1.86, 1.93 and 1.94 Å; nearest metal Ga at 2.51 Å", "from_the_defect_Å": 2.6, "in_the_perfect_film": "O at 1.81, 1.83, 1.88 and 1.90 Å; nearest metal Zn at 2.84 Å", "moved_from_there_Å": 0.47, "s_electrons_gained_in_r²SCAN": 0.09, "initial-state_shift_in_r²SCAN_eV": 0.24, "of_which_the_change_from_the_perfect_film_eV": 0.23, "shift_with_the_hole_eV": {"r²SCAN": -0.18, "LAK": -0.18, "HSE06": -0.21}}, {"line": "Ga 2p of atom 7", "is": "a metal with a share of the trapped electrons", "neighbours": "O at 1.88, 1.89 and 1.90 Å; nearest metal Ga at 2.51 Å", "from_the_defect_Å": 2.52, "in_the_perfect_film": "O at 1.78, 1.82, 1.83 and 1.85 Å; nearest metal Zn at 2.83 Å", "moved_from_there_Å": 0.45, "s_electrons_gained_in_r²SCAN": 0.08, "initial-state_shift_in_r²SCAN_eV": -0.12, "of_which_the_change_from_the_perfect_film_eV": 0.44, "shift_with_the_hole_eV": {"r²SCAN": -0.53, "LAK": -0.55, "HSE06": -0.57}}], "other_atoms_within_4_Å": {"columns": "the atom (and its neighbours), its distance from the defect in Å, its initial-state shift in r²SCAN, and the change in that from the perfect film, in eV", "rows": ["O 162 (Ga2Zn2, was Ga2Zn) 2.45 -0.41 -0.17", "Zn 66 (5 O, was 4 O) 2.45 -0.32 -0.71", "Ga 26 (5 O, was 4 O) 2.47 0.41 -0.24", "O 147 (Ga3) 2.49 -0.09 -0.55", "Ga 0 (5 O) 2.82 -0.20 0.13", "O 94 (Ga3) 2.87 -0.28 -0.05", "O 74 (Ga2Zn) 2.92 -0.53 -0.36", "O 146 (Ga3) 3.04 -0.40 -0.09", "O 92 (Ga3) 3.28 -0.08 0.12", "Ga 43 (5 O, was 4 O) 3.33 -0.26 -0.14", "O 156 (Ga3) 3.39 -0.04 -0.08", "O 73 (Ga3) 3.43 -0.13 -0.11", "O 158 (Ga3) 3.49 -0.08 -0.52", "Ga 39 (4 O) 3.61 -0.16 -0.01", "Ga 17 (5 O) 3.68 -0.04 -0.12", "O 110 (Ga2Zn) 3.68 -0.13 -0.21", "O 141 (Ga3) 3.68 -0.40 -0.18", "Ga 52 (4 O) 3.73 0.05 -0.09", "O 121 (Ga3) 3.74 0.11 0.04", "Ga 35 (5 O) 3.82 0.04 0.17", "O 172 (Ga3) 3.89 0.22 0.11", "O 140 (Ga2Zn) 3.90 -0.12 -0.16"]}, "initial-state_shifts_in_r²SCAN_of_the_cell's_101_O_other_than_a_hydroxyl's": {"mean_change_from_the_perfect_film_of_the_14_within_4_Å_eV": -0.16, "greatest_eV": {"here": 0.82, "at_the_same_sites_in_the_perfect_film": 0.96}, "number_over_+0.8_eV": {"here": 1, "at_the_same_sites_in_the_perfect_film": 2}}, "rough_addition_to_the_shifts_beside_the_defect_if_it_were_alone,_with_no_background_or_free_carriers,_as_a_point_charge_in_the_film's_calculated_static_permittivity_eV": -0.24, "mean_seconds_for_one_hole_on_16_vCPUs,_with_the_last_two_starting_from_r²SCAN's_orbitals": {"the start in PBEsol": 292, "r²SCAN": 400, "LAK": 394, "HSE06": 3066}, "run_times": ["r²SCAN ground state, with core levels and field gradients, in VASP, 2 runs (174 to 175 atoms): 523 to 527 s each on 16 vCPUs (AMD EPYC, Intel Xeon).", "single points with a core hole in r²SCAN, then LAK, then HSE06, in VASP, 3 runs (175 atoms): 3,918 to 4,544 s each on 16 vCPUs (AMD EPYC).", "LAK ground state, with core levels and field gradients, in VASP (175 atoms): 638 s on 16 vCPUs (AMD EPYC).", "HSE06 ground state, with core levels and field gradients, in VASP (175 atoms): 2,832 s on 16 vCPUs (Intel Xeon)."]}